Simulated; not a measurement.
{"formula": "YNiGe", "space_group": "Pnma", "property": "plasma frequency and Fermi velocity", "method": {"name": "r²SCAN", "program": "The DFT code and BoltzTraP2 26.3.1", "known_error": "In our tests on 28 metals, its plasma frequencies missed the measured ones by 13% in the median and were mostly too high, most of all in the magnets Fe and FeSn, at 1.7 and 2.6 times the measured."}, "notes": ["BoltzTraP2 interpolated the bands from 2896 irreducible k-points. The sums over the Fermi surface are at 300 K, without spin–orbit coupling. The plasma frequency is Drude's, unscreened. All electrons are taken to have one mean free path λ, which isn't calculated. Correlations that make electrons heavier are left out."], "caution": "The crystal's structure or ground state is in some doubt; see the notes after the results.", "structure": {"cell": {"a": 6.933, "b": 4.208, "c": 7.252}, "sites": [["Y", "4c", 0.0076, 0.25, 0.2074], ["Ni", "4c", 0.3089, 0.25, 0.9191], ["Ge", "4c", 0.1978, 0.25, 0.5888]], "relaxed_in": "r²SCAN", "starting_structure": "a calculated one from the Materials Project"}, "values": {"plasma_frequency_eV": 3.54, "rms_fermi_velocity_1e5_m_per_s": 3.95, "resistivity_times_mean_free_path_1e-16_ohm_m2": 16.3, "lowest_plasma_frequency_eV": 3.09, "highest_plasma_frequency_eV": 4.27, "resistivity_times_mean_free_path_along_best_axis_1e-16_ohm_m2": 10.9, "resistivity_times_mean_free_path_along_worst_axis_1e-16_ohm_m2": 22.8}, "ground_state": {"method": "r²SCAN", "program": "dft", "energy_above_hull_meV_per_atom": 0, "magnetic_order": "none"}, "notes_on_the_results": {"notes": ["The plasma frequency is 4.27 eV along b, 3.14 along c and 3.09 along a, with a root mean square of 3.54.", "The resistivity times λ is 10.9 × 10⁻¹⁶ Ω m² along b, 20.5 along a and 22.8 along c, with a harmonic mean of 16.3.", "The remaining notes are on the crystal's structure and ground state.", "Learned potentials relaxed some other structures of this formula and put them higher, and DFT didn't calculate them, so one may still be lower."]}, "run_times": {"this_property": ["r²SCAN single point with band energies, 11 runs (12 atoms, 224 k-points): from 8 s (bands at 72 k-points) to 44 s (bands at 1,127 k-points) on 16 vCPUs (AMD EPYC), summing to 4.5 min.", "BoltzTraP2, band interpolation and Boltzmann transport, 5 runs (12 atoms, 6 bands): from 4 s (72 irreducible k-points) to 60 s (2,896 irreducible k-points) on 4 vCPUs (AMD EPYC), summing to 83 s.", "Together these used 78 vCPU-minutes."]}}